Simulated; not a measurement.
{"formula": "Fe3(PO4)2·8H2O", "space_group": "C2/m", "property": "electric field gradients and quadrupole couplings", "method": {"name": "r²SCAN+U+rVV10 (U = 2.5 eV on Fe)", "program": "dft", "known_error": "In our tests on 74 crystals, none a known magnet or with a U, 83 quadrupole couplings lay typically 10% from the measured ones, but small ones can be far off, and in four salts with nearly degenerate d orbitals Fe's Mössbauer splittings were mostly 1.6 to 3 times too large."}, "notes": ["The gradients are for atoms at rest. Vzz is the tensor's principal value of largest size. A coupling is the size of eQVzz/h, for the isotope's tabulated quadrupole moment Q (Stone, IAEA, INDC(NDS)-0833, 2021). A site's number counts its element's sites in the structure's order.", "The gradients are those of the magnetic state, whose order, uneven filling of the orbitals or slight distortion can give a site a gradient or an asymmetry that the structure's symmetry forbids. Where it makes a site's atoms differ, the largest is given. An NQR line leaves out the hyperfine field of that order, which would split it.", "Our tests had no ²H. Where water or a CH₃, NH₃ or NH₄ group turns, a measured coupling is an average, and can be far smaller.", "The remaining notes are on the crystal's structure and ground state.", "In our tests on oxides, the gap in r²SCAN with a U missed measured ones by 0.5 eV on average, and was about as often too wide as too narrow.", "r²SCAN+U+rVV10 can choose the wrong magnetic order, or give one to a crystal that really has none."], "caution": "Some of these results are doubtful; see the notes after them.", "values": {"sites": {"Fe1": {"Vzz_1e21_V_per_m2": 14.9, "asymmetry": 0.15}, "Fe2": {"Vzz_1e21_V_per_m2": 18.7, "asymmetry": 0.12}, "H1": {"Vzz_1e21_V_per_m2": 3.61, "asymmetry": 0.12, "isotope": "2H", "quadrupole_coupling_size_MHz": 0.249, "highest_NQR_line_MHz": 0.194}, "H2": {"Vzz_1e21_V_per_m2": 3.11, "asymmetry": 0.11, "isotope": "2H", "quadrupole_coupling_size_MHz": 0.215, "highest_NQR_line_MHz": 0.167}, "H3": {"Vzz_1e21_V_per_m2": 3.5, "asymmetry": 0.13, "isotope": "2H", "quadrupole_coupling_size_MHz": 0.242, "highest_NQR_line_MHz": 0.189}, "H4": {"Vzz_1e21_V_per_m2": 3.17, "asymmetry": 0.11, "isotope": "2H", "quadrupole_coupling_size_MHz": 0.219, "highest_NQR_line_MHz": 0.17}, "P": {"Vzz_1e21_V_per_m2": 1.55, "asymmetry": 0.34}, "O1": {"Vzz_1e21_V_per_m2": 8.17, "asymmetry": 0.3, "Vzz_axis": "towards a neighbouring P", "isotope": "17O", "quadrupole_coupling_size_MHz": 5.05, "highest_NQR_line_MHz": 1.49}, "O2": {"Vzz_1e21_V_per_m2": 9.41, "asymmetry": 0.26, "Vzz_axis": "towards a neighbouring P", "isotope": "17O", "quadrupole_coupling_size_MHz": 5.83, "highest_NQR_line_MHz": 1.73}, "O3": {"Vzz_1e21_V_per_m2": -11.4, "asymmetry": 0.85, "Vzz_axis": "at 86° to the line to its nearest atom, an H", "isotope": "17O", "quadrupole_coupling_size_MHz": 7.07, "highest_NQR_line_MHz": 1.92}, "O4": {"Vzz_1e21_V_per_m2": -13.0, "asymmetry": 0.85, "Vzz_axis": "at 85° to the line to its nearest atom, an H", "isotope": "17O", "quadrupole_coupling_size_MHz": 8.06, "highest_NQR_line_MHz": 2.19}, "O5": {"Vzz_1e21_V_per_m2": 8.84, "asymmetry": 0.19, "Vzz_axis": "towards a neighbouring P", "isotope": "17O", "quadrupole_coupling_size_MHz": 5.47, "highest_NQR_line_MHz": 1.63}}}, "structure": {"cell": {"a": 10.027, "b": 13.078, "c": 4.693, "beta": 104.25}, "sites": [["Fe", "2a", 0, 0, 0], ["Fe", "4g", 0, 0.3862, 0], ["H", "8j", 0.0399, 0.2137, 0.2894], ["H", "8j", 0.1295, 0.0845, 0.6343], ["H", "8j", 0.1317, 0.2971, 0.49], ["H", "8j", 0.1905, 0.1318, 0.9463], ["P", "4i", 0.3135, 0, 0.3753], ["O", "4i", 0.1563, 0, 0.3676], ["O", "4i", 0.3919, 0, 0.6985], ["O", "8j", 0.103, 0.1196, 0.7984], ["O", "8j", 0.1045, 0.2695, 0.29], ["O", "8j", 0.157, 0.4014, 0.7803]], "relaxed_in": "r²SCAN+U+rVV10 (U = 2.5 eV on Fe)", "starting_structure": "a measured one from the Crystallography Open Database"}, "ground_state": {"method": "r²SCAN+U+rVV10", "program": "dft", "energy_above_hull_meV_per_atom": 0, "magnetic_order": "ferrimagnetic", "kind_of_order_is_decided_in_this_method": false}, "notes_on_the_results": {"notes": ["By Löwdin's projections, O2's p orbital along the axis of Vzz holds 1.58 electrons, and the two across it 1.81 each on average; O3's p orbital along the axis of Vzz holds 1.90 electrons, and the two across it 1.59 each on average; O4's p orbital along the axis of Vzz holds 1.93 electrons, and the two across it 1.58 each on average. These counts move charge from anions to cations, so they compare only between sites with like neighbours, and to about 0.03 electron. In our tests such counts followed large changes of a gradient, but not always those of about 10%.", "Where the asymmetry is near 1, Vzz's sign and axis say little.", "The remaining notes are on the crystal's structure and ground state.", "The magnetic order is undecided, since the lowest states are too close to rank with confidence.", "In rougher runs, whose k-points may differ, another magnetic order has nearly the lowest one's energy, and a gap in r²SCAN+U+rVV10 that is about 0.4 eV narrower.", "The electrons with a U may settle in several states, and this is the lowest that a search found in this cell."]}, "run_times": {"this_property": ["r²SCAN+U+rVV10 single point with electric field gradients (37 atoms, 160 k-points, spin-polarised): 74 s on 16 vCPUs (AMD EPYC).", "r²SCAN+U+rVV10 single point (37 atoms, 160 k-points, spin-polarised): 83 s on 16 vCPUs (AMD EPYC).", "Together these used 42 vCPU-minutes."]}}